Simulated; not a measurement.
{"formula": "Ca3IrZn", "space_group": "P2_1/c", "property": "electric field gradients and quadrupole couplings", "method": {"name": "r²SCAN", "program": "dft", "known_error": "These runs use's own PAW data, which differ from the ground state's."}, "notes": ["The gradients are for atoms at rest. Vzz is the tensor's principal value of largest size. A coupling is the size of eQVzz/h, for the isotope's tabulated quadrupole moment Q (Stone, IAEA, INDC(NDS)-0833, 2021). A site's number counts its element's sites in the structure's order.", "Spin–orbit coupling is left out, which can move the gradients at and beside Ir. In our tests it moved some heavy elements' by next to nothing, and Bi's in Bi₂Se₃ by over half."], "caution": "Some of these results are doubtful; see the notes after them.", "values": {"sites": {"Ca1": {"Vzz_1e21_V_per_m2": 1.3, "asymmetry": 0.5, "isotope": "43Ca", "quadrupole_coupling_size_MHz": 1.28, "highest_NQR_line_MHz": 0.268}, "Ca2": {"Vzz_1e21_V_per_m2": 2.08, "asymmetry": 0.75, "isotope": "43Ca", "quadrupole_coupling_size_MHz": 2.05, "highest_NQR_line_MHz": 0.413}, "Ca3": {"Vzz_1e21_V_per_m2": 2.79, "asymmetry": 0.64, "isotope": "43Ca", "quadrupole_coupling_size_MHz": 2.75, "highest_NQR_line_MHz": 0.564}, "Ir": {"Vzz_1e21_V_per_m2": -15.6, "asymmetry": 0.57, "Vzz_axis": "at 14° to its shortest bond (to Zn)", "isotope": "191Ir", "quadrupole_coupling_size_MHz": 309, "highest_NQR_line_MHz": 162}, "Zn": {"Vzz_1e21_V_per_m2": -6.42, "asymmetry": 0.24, "isotope": "67Zn", "quadrupole_coupling_size_MHz": 18.9, "highest_NQR_line_MHz": 5.62}}}, "structure": {"cell": {"a": 6.774, "b": 7.729, "c": 10.005, "beta": 92.3}, "sites": [["Ca", "4e", 0.1663, 0.1379, 0.4139], ["Ca", "4e", 0.2044, 0.5417, 0.6085], ["Ca", "4e", 0.2844, 0.5156, 0.2259], ["Ir", "4e", 0.0566, 0.7297, 0.8548], ["Zn", "4e", 0.4085, 0.6944, 0.9316]], "relaxed_in": "r²SCAN", "starting_structure": "a calculated one from the Alexandria database"}, "ground_state": {"method": "r²SCAN", "program": "dft", "energy_above_hull_meV_per_atom": 46, "magnetic_order": "none"}, "notes_on_the_results": {"notes": ["By Löwdin's projections in the DFT code, Ir's d orbitals hold 8.44 electrons, and dxy + dx²−y² − (dxz + dyz)/2 − dz² is +0.04, with z along the axis of Vzz. These counts move charge from anions to cations, so they compare only between sites with like neighbours, and to about 0.03 electron. A positive imbalance makes Vzz more positive, but uneven p orbitals, which aren't counted, often outweigh it.", "The gradient at Ir is less sure than the known error says.", "At Ca1, Ca2, Ca3 and Zn, a coarser mesh of k-points may change the gradient by up to a quarter, or by 0.04 × 10²¹ V/m² where it is small."]}, "run_times": {"this_property": ["r²SCAN single point with electric field gradients (20 atoms, 400 k-points): 48 s on 16 vCPUs (Intel Xeon).", "r²SCAN single point with electric field gradients on a coarser k-mesh as a check (20 atoms, 180 k-points): 63 s on 4 vCPUs (Intel Xeon).", "r²SCAN single point (20 atoms, 180 k-points): 51 s on 16 vCPUs (Intel Xeon).", "Together these used 31 vCPU-minutes."]}}